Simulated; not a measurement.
{"formula": "Fe2PdPt3", "space_group": "Fddd", "property": "Bader charges", "method": {"name": "r²SCAN, with Bader's analysis of the density", "program": "our DFT code", "known_error": "In our tests on over 100 crystals, our DFT code's and VASP's mean charges of an element differed by 0.01 e in the median, and by about 0.3 e at most, in perchlorates, where our DFT code's match a calculation with all the electrons."}, "notes": ["Sites are numbered by element in the order of the structure's list, and are given only where an element's atoms differ by 0.05 e or more.", "A Bader charge is not an oxidation state: in a salt it's usually smaller, and in an alloy it also counts how the atoms share the space.", "Our own script averages the atoms' charges, and gives any maximum of the density on a bond between two like atoms of a non-metal or metalloid to those atoms.", "Electrons between the atoms, as in an electride, count as an atom's unless the density has a maximum there.", "The values leave out spin–orbit coupling.", "The remaining notes are on the crystal's structure and ground state.", "r²SCAN puts the magnetic metals Cr, Fe and Co too low in energy beside many of their compounds, so one that has been made can seem unstable, most of all where that element is among its competing phases.", "r²SCAN can give a metal moments that are too large, or that the real one lacks, and can choose the wrong order."], "values": {"mean_charges_e": {"Fe": 0.87, "Pd": -0.11, "Pt": -0.55}, "charges_of_unlike_sites_e": {"Pt1": -0.6, "Pt2": -0.52}, "mean_basin_volumes_Å3": {"Fe": 10.2, "Pd": 14.2, "Pt": 17.3}}, "structure": {"origin_choice": 2, "cell": {"a": 5.411, "b": 7.813, "c": 16.358}, "sites": [["Fe", "16g", 0.125, 0.125, 0.4544], ["Pd", "8a", 0.125, 0.125, 0.125], ["Pt", "8b", 0.125, 0.125, 0.625], ["Pt", "16g", 0.125, 0.125, 0.2902]], "relaxed_in": "r²SCAN", "starting_structure": "a calculated one from the Alexandria database"}, "ground_state": {"method": "r²SCAN", "program": "our DFT code", "energy_above_hull_meV_per_atom": 41, "magnetic_order": "ferromagnetic"}, "run_times": {"this_property": ["Our DFT code, r²SCAN single point with Bader charges (12 atoms, 504 k-points, spin-polarised): 91 s on 16 vCPUs (Intel Xeon)."]}}